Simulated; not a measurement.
{"formula": "KNaCe2S4", "space_group": "Imma", "property": "effective masses", "method": {"name": "r²SCAN+rVV10 without spin–orbit coupling or phonons, as the bare bands' conductivity masses, averaged over each edge's carriers at 300 K", "program": "The DFT code and BoltzTraP2 26.3.1", "known_error": "We have no test on magnets or on bands as narrow as its holes', whose masses depend strongly on the functional, and whose real carriers often hop as small polarons."}, "notes": ["A carrier's mass is the harmonic mean over directions.", "The distance to the next band is the least at one k-point, among the states within 0.1 eV of the edge.", "A density-of-states mass is that of one band with both spins which would hold as many carriers.", "The moments are held in their order, which a real crystal may have lost at 300 K. Another order, even of nearly the same energy, can halve or double a heavy mass.", "Values are capped at 50 mₑ. A heavier mass is only rough, and the interpolation's noise can make it far too light.", "The remaining notes are on the crystal's structure and ground state.", "r²SCAN leaves the 4f electron of trivalent Ce at the Fermi level, which can make an insulator a metal. A partly filled 4f shell has several states in r²SCAN, and a calculation can end in one that is up to 0.1 eV per atom above the lowest.", "Beside the open 4f shell of trivalent Ce, Eu or Yb, the gap in r²SCAN+rVV10 usually opens at the 4f levels, and was 4 to 8 times too narrow in our tests on five oxides.", "r²SCAN+rVV10 can choose the wrong magnetic order, or give one to a crystal that really has none."], "caution": "Some of these results are doubtful; see the notes after them.", "values": {"electron_mass_mₑ": 0.88, "electron_masses_by_direction_mₑ": {"along a": 0.86, "along b": 0.88, "along c": 0.9}, "electron_density_of_states_mass_mₑ": 0.69, "effective_density_of_conduction_states_at_300_K_per_cm3": 1.5e+19, "conduction_bottom_at": "Γ", "distance_to_the_next_conduction_band_of_its_spin_eV": 0.0, "distance_to_the_conduction_bottom_of_the_other_spin_eV": 0.19, "hole_mass_mₑ": "over 50", "hole_masses_by_direction_mₑ": {"along a": 31, "along b": "over 50", "along c": "over 50"}, "hole_density_of_states_mass_mₑ": 16, "effective_density_of_valence_states_at_300_K_per_cm3": 1.6e+21, "valence_top_at": "Γ", "distance_to_the_next_valence_band_of_its_spin_eV": 0.0, "distance_to_the_valence_top_of_the_other_spin_eV": 2.21}, "structure": {"cell": {"a": 8.348, "b": 8.475, "c": 11.912}, "sites": [["K", "4c", 0.25, 0.25, 0.25], ["Na", "4a", 0, 0, 0], ["Ce", "4b", 0, 0, 0.5], ["Ce", "4d", 0.25, 0.25, 0.75], ["S", "8h", 0, 0.0217, 0.7413], ["S", "8i", 0.2354, 0.25, 0.5102]], "relaxed_in": "r²SCAN+rVV10", "starting_structure": "a calculated one from the Alexandria database"}, "ground_state": {"method": "r²SCAN+rVV10", "program": "dft", "energy_above_hull_meV_per_atom": 19, "magnetic_order": "ferromagnetic", "kind_of_order_is_decided_in_this_method": false}, "notes_on_the_results": {"notes": ["Holes, whose edge lies at Γ: 31.0 mₑ along a, 520 along b and 630 along c, with a harmonic mean of 84. Their density-of-states mass, that of one band with both spins which would hold as many carriers as all their valleys do, is 16.3 mₑ. At the edge's own wavevector, the next band of its spin lies 0.05 eV lower. Among the states within 0.1 eV of the edge, that vertical distance falls to zero. The other spin's edge lies about 2.21 eV lower.", "The gap of these bands, 0.43 eV, is well under HSE06's, 2.52, so their edges may be other states than the real ones, or have other shapes.", "The conduction band may be cerium's 4f, which r²SCAN misplaces.", "The remaining notes are on the crystal's structure and ground state.", "The magnetic order is undecided, since the lowest states are too close to rank with confidence.", "The gap depends on the order: in r²SCAN+rVV10 and on the same k-points, another state, with opposed spins and no net moment, has a gap that is 0.08 eV wider."]}, "run_times": {"this_property": ["r²SCAN+rVV10 single point with band energies, 5 runs (16 atoms, 128 k-points, spin-polarised): from 83 s (bands at 320 k-points) to 2.8 min (bands at 84 k-points) on 16 vCPUs, summing to 11 min.", "BoltzTraP2, band interpolation and Boltzmann transport (16 atoms, 13 bands, 141 irreducible k-points): 4 s on 4 vCPUs (AMD EPYC).", "Together these used 3.0 vCPU-hours."]}}